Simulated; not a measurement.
{"formula": "RhSe2", "space_group": "Pa-3", "property": "the band gap as a Kohn–Sham gap plus an explicit derivative discontinuity", "method": {"name": "the GLLB-SC potential, starting from the crystal as relaxed in r²SCAN", "program": "GPAW 26.7.0", "run_in": "GLLB-SC", "in_general": "Kuisma and colleagues' potential (2010) models exact exchange, and jumps when an electron is added. It runs self-consistently on the ground state's structure, in any antiferromagnetic order, without spin–orbit coupling. Against measured gaps (Tran and Blaha's list, 2017), at measured cells, ours err by 0.35 eV without bias for 29 common s–p semiconductors. They average 0.8 eV too high for 19 wide-gap insulators, and 0.9 too low for four copper(I) compounds. GPAW gives the levels and the discontinuity, and our own scripts find the band edges. Any check in JDFTx uses pseudopotentials from an atomic solver of our own, since it can't read GPAW's files."}, "values": {"band_gap_in_GLLB-SC_in_eV": 0, "excess_of_the_least_direct_gap_over_the_band_gap_in_GLLB-SC_in_eV": null}, "structure": {"cell": {"a": 6.049}, "sites": [["Rh", "4a", 0, 0, 0], ["Se", "8c", 0.3778, 0.3778, 0.3778]], "relaxed_in": "r²SCAN", "starting_structure": "a calculated one from the Materials Project"}, "notes_on_the_results": {"notes": ["Band gap in GLLB-SC, by GPAW, on the structure that r²SCAN gave: none, so it is a metal. It was run without spin, as the ground state has no moments, so a gap that needs moments, as a Mott insulator's does, would be missed.", "With no gap between the Kohn–Sham levels, there is no derivative discontinuity to add.", "Band gap in r²SCAN itself, by our DFT code in the ground state: none, so it is a metal."]}, "run_times": {"this_calculation": ["GPAW, GLLB-SC ground state and band-edge search (12 atoms, 5×5×5 k-mesh): 2.0 min on 16 vCPUs (Intel Xeon)."]}}